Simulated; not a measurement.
{"step": "Mo((CH3)3CN)2(N(CH3)2)2* → Mo((CH3)3CN)(N(CH3)2)2* + (CH3)3CN*", "covered_by": "O*, 8 in the cell, or 4.6 a nm²", "face": "Mo(110)", "about": "Part of a network of reactions for the thermal atomic layer deposition of Mo on itself. The slab was cut from the crystal at rev-vdW-DF2's lattice (a = 3.149 Å), and is 6.7 Å thick, with its lowest 50% of atoms held. In rev-vdW-DF2's tests of this slab with Cl, CO and an adatom, a finer k-mesh than the energies' moved an energy of adsorption by up to 0.03 eV (1.5%), a wider cell (where the site was the same) by 0.02 eV (0.8%), and more held layers by 0.02 eV (0.9%), where the percentages are of those energies' mean size. ", "method": "Plane-wave PAW DFT in our DFT code. rev-vdW-DF2 made the structures and vibrations, from starts that learned potentials proposed, and r²SCAN+rVV10, optB88-vdW and RPBE are single points on those structures. optB88-vdW is close kin to rev-vdW-DF2, so their agreement shows little. RPBE has no dispersion, so it binds large fragments too weakly, to the slab and to each other. A star marks what is adsorbed. Energies are electronic, with no zero-point energy unless they say so. PET-MAD ran with D3 dispersion. The slab is Mo100, with its lowest 50 atoms held, in a cell of 1.75 nm² by 25 Å, with a dipole correction. Its k-mesh is 2×2 shifted for structures and 3×3 for energies, which are extrapolated from a Gaussian smearing of 0.2 eV. Each energy had a search for lower electronic states. rev-vdW-DF2's also tested for a magnet, and the other methods have spin only where it found one. In a bond or a structure the slab's atoms are marked (s) and the layer's (l), and z is from the slab's highest atom under the layer alone. Atoms count as bonded within 1.22 times the sum of their covalent radii plus 0.1 Å, and hollows of different stacking aren't told apart. Wavenumbers are with the slab held still, so by the reduced mass the stretch of a bond to one of its atoms is too low, by up to about half where that atom is much the lighter. The layer is held still too, so the stretch of a heavy atom's bond to one of its light atoms can be several times too low. The layer's copies are spectators, and whatever the equation names is added to them. Every structure has that same count, which stay whole on the slab but are arranged anew, and its energy is taken against the layer alone, as its own search arranged it, which needn't be the lowest way. What is added can squeeze the spectators into the rest of a small cell, which can cost more than on a wide face at this coverage. Only a metal atom that is added, bare or in a complex, may bond to spectators, and not if one of its ligands is their like. Any other bond to one counts as another species, and so as another step. Whether such a layer would form, or last at a process's temperature, isn't tested here. Each reactant and product is at its lowest found, in a cell of its own with the whole layer. But Mo((CH3)3CN)2(N(CH3)2)2* was sought by landing the free molecule, so a lower form may lie behind a barrier. A path may pass through such a form, and the values still count from the given one.", "the_layer_alone_in_rev-vdW-DF2": {"copies_by_their_bonds": {"O to 3 Mo": 8}}, "search": "The learned potential PET-MAD began 18 scans and 40 guesses with the bonds half made, tried tops in 80 further arrangements of the spectators, and refined the lowest. DFT tried 3 of its lowest paths, and a lower one may exist. Moves between sites, of the spectators too, are taken to be faster than the step.", "known_errors": ["Against 15 barriers of small molecules on Ru, Rh, Ir and NiAl, derived from measurements (three are those of functionals that match molecular beams, one of them RPBE), the mean absolute error was 0.41 eV (46% of the mean size) in rev-vdW-DF2, 0.50 (55%) in r²SCAN+rVV10, 0.35 (39%) in optB88-vdW and 0.16 (18%) in RPBE. On average rev-vdW-DF2 put the 7 from the gas 0.56 eV (77%) too low, the 5 splittings on the surface 0.29 eV (31%) too low and the 3 recombinations 0.28 eV (22%) too high. In rev-vdW-DF2, 29 differences between them of over 0.2 eV (0.87 on average) were 58% off, and 86% had the right sign. So rev-vdW-DF2 missed our pass mark (0.2 eV and 25%, with differences under 50% off and 85% right in sign). RPBE met it. Trends between faces are barely tested. No measured case had a halogen, a precursor or a large ligand, or was on Mo or a silicide.", "In all 26 whole reactions that were checked against tabulated enthalpies (of metal halides, carbonyls and RuO₄), all four methods put the way from the gaseous precursor to the film too far uphill, by a mean 1.6 to 1.9 eV a molecule (47% to 57% of the mean size). Their spread doesn't show this error, and how it's shared among the steps is unknown.", "That check is of clean faces. Among spectators only two values were checked, water's binding among O on Ru and CO's barrier to burning among O on Rh (with 0.44 of a layer, against the measured 0.5), and the mean absolute error was 0.18 eV (20% of the mean size) in rev-vdW-DF2, 0.33 (37%) in r²SCAN+rVV10, 0.18 (21%) in optB88-vdW and 0.27 (30%) in RPBE. These are too few for a pass.", "A lower arrangement may exist. A fragment that is no step's reactant has seldom had such a start.", "Of 161 random states and tops on covered faces, a search twice as long from another seed found one lower by over 0.1 eV for 29 (18%), by 1.12 eV at most, and only a higher one for 25. It found one for 1 of the 2 that had none.", "In 14 random cases with no spin in the narrower cells, VASP's r²SCAN+rVV10 gave the saddles' heights over their two ends within 0.008 eV of this program's on average (1.0% of their mean size), and 0.04 eV at worst."], "outcome": "The top is a saddle that was converged on DFT's forces, with a negative curvature along its mode. DFT relaxations from its two sides gave the structures before and after it. Those could stop at 0.05 eV/Å, so either may be a shelf and no true minimum.", "top_above_the_reactants_eV": {"covered": {"rev-vdW-DF2": 0.5, "r²SCAN+rVV10": 0.46, "optB88-vdW": 0.45, "RPBE": 0.3, "range": "0.20 eV, 47% of their mean size (0.05 eV without RPBE)"}, "clean": {"rev-vdW-DF2": 0.46, "r²SCAN+rVV10": 0.46, "optB88-vdW": 0.44, "RPBE": 0.21}}, "top_above_the_free_molecule_eV": {"covered": {"rev-vdW-DF2": -3.59, "r²SCAN+rVV10": -4.25, "optB88-vdW": -3.73, "RPBE": 0.7, "range": "4.95 eV, 161% of their mean size (0.66 eV without RPBE)", "signs": "differ, but only by RPBE's"}, "clean": {"rev-vdW-DF2": -4.22, "r²SCAN+rVV10": -4.81, "optB88-vdW": -4.24, "RPBE": -0.22}}, "rise_of_the_top_from_the_clean_face_eV": {"rev-vdW-DF2": 0.63, "r²SCAN+rVV10": 0.56, "optB88-vdW": 0.52, "RPBE": 0.92, "range": "0.40 eV, 61% of their mean size (0.11 eV without RPBE)", "signs": "agree"}, "entrance": "PET-MAD pressed the molecule through the layer onto the slab and lifted it off in several ways, and DFT relaxed only the highest point of the lowest one or two, with the height of its centre held and springs that keep its bonds from stretching far, which can raise it. A point whose layer then moved by over 0.8 Å is passed over, so the easiest way in may be lower. It lay 2.3 Å from the slab, and at -0.56 eV against the free molecule in rev-vdW-DF2. So no clear barrier over the gas was seen, but the potential may hide one further in.", "rates": {"about": "By transition-state theory, at kT/h over the highest in free energy of the top and the two sides, with no tunnelling, diffusion or count of equivalent paths. Where two fragments meet, a constant is per site, and is to be multiplied by both coverages. The adsorbate's atoms vibrate harmonically on a rigid slab, with imaginary modes and those under 50 cm⁻¹ raised to that, which understates the entropy of what is loosely bound. They leave out the layer's own vibrations and the entropy of its arrangements. The products apart have no energy here, so no rise to them is counted.", "°C": [200, 300, 400], "forward": {"rev-vdW-DF2_zero_point_change_to_the_top_eV": 0.0, "rev-vdW-DF2_prefactor_over_the_top_at_300_°C_per_s": "8.5e+12", "log10_rate_constant_per_s": {"rev-vdW-DF2": [7.5, 8.5, 9.2], "r²SCAN+rVV10": [7.9, 8.8, 9.5], "optB88-vdW": [8.1, 9.0, 9.6], "RPBE": [9.7, 10.3, 10.7], "range": [2.2, 1.8, 1.5], "range_without_RPBE": [0.6, 0.5, 0.4]}}, "from_the_gas": {"about": "Of an ideal gas that is trapped at every collision, and then either leaves or takes this step, on 15 sites a nm². It assumes a free way to where the path begins, which may be a ready hole in the layer, so the real chance may be orders of magnitude lower.", "collisions_per_site_and_s_at_10_Pa": [4500.0, 4100.0, 3700.0], "log10_chance_per_collision_if_the_way_in_is_free": {"rev-vdW-DF2": [0.0, 0.0, 0.0], "r²SCAN+rVV10": [0.0, 0.0, 0.0], "optB88-vdW": [0.0, 0.0, 0.0], "RPBE": [-19.2, -17.8, -16.8], "range": [19.2, 17.8, 16.8], "range_without_RPBE": [0.0, 0.0, 0.0]}}}, "in_rev-vdW-DF2": {"apart": {"Mo((CH3)3CN)2(N(CH3)2)2*": "Mo to 4 Mo; N to 1 Mo (×4)"}, "along_the_path": {"before": {"eV_against_the_top_on_the_structures_mesh": -0.39, "parting_Mo1–N29_Å": 2.09, "bonded": "Mo to 4 Mo; N to 1 Mo (×4)"}, "top": {"eV_against_the_top_on_the_structures_mesh": 0.0, "parting_Mo1–N29_Å": 3.55, "bonded": "Mo to 4 Mo; N to 1 Mo (×4)"}, "after": {"eV_against_the_top_on_the_structures_mesh": -0.69, "parting_Mo1–N29_Å": 4.35, "bonded": "Mo to 4 Mo; N to 1 Mo (×3); N to 3 Mo"}}, "at_the_top": {"bonds_to_the_slab_Å": {"Mo1–Mo(s)": [2.62, 2.68, 2.69, 3.35], "N15–Mo(s)": [2.04], "N29–Mo(s)": [1.85], "N34–Mo(s)": [2.26], "N43–Mo(s)": [2.25]}, "own_bonds_Å": {"C2–C6": 1.54, "C6–C7": 1.54, "C6–C11": 1.54, "Mo1–N15": 1.91, "C6–N15": 1.49, "C16–C20": 1.54, "C20–C21": 1.54, "C20–C25": 1.55, "C20–N29": 1.48, "Mo1–N34": 2.14, "C30–N34": 1.47, "N34–C35": 1.47, "Mo1–N43": 2.15, "C39–N43": 1.47, "N43–C44": 1.47}, "bader_charge_e": -1.36, "bader_charges_e": {"Mo1": 1.07, "C2": 0.02, "C6": 0.34, "C7": -0.0, "C11": 0.02, "N15": -1.08, "C16": 0.01, "C20": 0.35, "C21": 0.01, "C25": 0.02, "N29": -1.11, "C30": 0.28, "N34": -1.11, "C35": 0.28, "C39": 0.27, "N43": -1.11, "C44": 0.28}, "work_function_eV": {"the_layer_alone": 5.01, "with_it": 3.65}, "wavenumbers_cm-1": "65i 62 69 76 80 82 99 109 118 132 134 141 171 177 178 190 195 200 208 214 228 233 236 256 266 276 290 296 297 309 319 331 336 343 352 356 371 382 393 434 441 464 475 483 504 514 521 525 633 769 777 888 890 891 897 914 916 919 922 932 978 993 999 1001 1001 1002 1006 1052 1058 1094 1101 1105 1109 1138 1148 1167 1173 1180 1186 1187 1190 1331 1334 1334 1345 1361 1363 1370 1374 1391 1396 1408 1410 1412 1414 1417 1419 1420 1422 1427 1431 1435 1438 1439 1441 1444 1447 1452 1455 1462 1464 2738 2828 2845 2856 2876 2879 2885 2886 2896 2906 2913 2926 2939 2958 2977 2978 2985 2987 2997 3006 3021 3023 3038 3050 3052 3055 3063 3064 3070 3097", "to_the_nearest_spectators_Å": ["H32–O(l) 2.23", "H46–O(l) 2.29", "H17–O(l) 2.44"], "structure_Å": "Mo1 0.00 0.00 2.13; C2 -2.28 3.11 3.52; H3 -2.81 3.41 4.44; H4 -2.85 3.51 2.67; H5 -1.29 3.58 3.52; C6 -2.23 1.57 3.45; C7 -1.45 1.01 4.65; H8 -1.44 -0.09 4.64; H9 -1.92 1.33 5.60; H10 -0.42 1.39 4.67; C11 -3.69 1.09 3.50; H12 -3.79 0.00 3.48; H13 -4.26 1.51 2.66; H14 -4.16 1.47 4.43; N15 -1.56 1.11 2.21; C16 4.83 -1.86 3.36; H17 4.88 -0.76 3.29; H18 5.49 -2.28 2.58; H19 5.23 -2.17 4.34; C20 3.40 -2.41 3.20; C21 3.48 -3.93 3.42; H22 2.52 -4.43 3.26; H23 3.80 -4.12 4.46; H24 4.22 -4.40 2.76; C25 2.50 -1.82 4.31; H26 3.08 -1.73 5.24; H27 1.65 -2.48 4.52; H28 2.11 -0.83 4.05; N29 2.86 -2.08 1.86; C30 1.21 2.76 2.80; H31 1.15 2.74 3.91; H32 0.24 3.09 2.41; H33 1.98 3.51 2.54; N34 1.58 1.44 2.27; C35 2.91 1.16 2.82; H36 2.90 1.21 3.93; H37 3.63 1.94 2.48; H38 3.27 0.18 2.50; C39 -0.11 -3.17 2.75; H40 0.95 -3.13 2.49; H41 -0.57 -4.09 2.32; H42 -0.22 -3.26 3.85; N43 -0.82 -1.98 2.25; C44 -2.19 -2.10 2.77; H45 -2.20 -2.03 3.87; H46 -2.83 -1.30 2.37; H47 -2.63 -3.08 2.50; Mo(s) -1.41 1.03 0.18; Mo(s) -0.55 -1.59 0.05; Mo(s) 1.34 1.06 0.05; Mo(s) 2.21 -1.60 0.19; O(l) -0.87 4.50 1.08; O(l) -4.61 -0.65 1.08; O(l) 5.37 0.12 1.08"}}, "notes": ["In RPBE the reactant lies above the free molecule at this structure, so barriers and rates from that state mean little there."], "run_times": ["a search for a fragment's layers with the learned potential PET-MAD (137 atoms): 3,365 s on 16 vCPUs (AMD EPYC).", "anneals by molecular dynamics, and relaxations with a learned potential, and not DFT (108 atoms): 168 s on one shared H100.", "relaxations with a learned potential, and not DFT (108 atoms): 2 s on one shared H100.", "rev-vdW-DF2 relaxation of a slab in our DFT code, 4 runs (108 atoms): 84 to 111 s each on 16 vCPUs (AMD EPYC).", "rev-vdW-DF2 single point on a slab in our DFT code, with a search for lower electronic states, 3 runs (108 atoms): 52 to 416 s each on 16 vCPUs (AMD EPYC).", "a search for a fragment's poses with the learned potential PET-MAD (147 atoms): 1,526 s on 16 vCPUs (AMD EPYC).", "a search for a step's saddles with the learned potential PET-MAD, 3 runs (147 to 155 atoms): 925 to 3,523 s each on 16 vCPUs (AMD EPYC).", "a search for a fragment's poses among spectators with the learned potential PET-MAD (155 atoms): 2,257 s on 16 vCPUs (AMD EPYC).", "rev-vdW-DF2 search for a saddle and its ends in our DFT code, with the learned potential PET-MAD choosing the steps (155 atoms): 3,564 s on 16 vCPUs (AMD EPYC).", "r²SCAN+rVV10 single point on a slab in our DFT code, with a search for lower electronic states, 2 runs (108 to 155 atoms): 346 to 654 s each on 16 vCPUs (AMD EPYC).", "optB88-vdW single point on a slab in our DFT code, with a search for lower electronic states, 2 runs (108 to 155 atoms): 77 to 225 s each on 16 vCPUs (AMD EPYC).", "RPBE single point on a slab in our DFT code, with a search for lower electronic states, 2 runs (108 to 155 atoms): 122 to 154 s each on 16 vCPUs (AMD EPYC).", "a run of our DFT code that needed more memory (155 atoms): 460 s on 16 vCPUs (AMD EPYC).", "rev-vdW-DF2 single point on a slab in our DFT code, with a search for lower electronic states (155 atoms): 447 s on 32 vCPUs (AMD EPYC).", "rev-vdW-DF2 force constants of an adsorbate by finite differences in our DFT code, 8 runs (155 atoms): 1,691 to 2,958 s each on 16 vCPUs (AMD EPYC)."]}